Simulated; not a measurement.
{"formula": "PdSiS3", "space_group": "C2/m", "property": "dielectric response", "method": {"name": "r²SCAN perturbation theory for the field, and r²SCAN+rVV10 finite displacements for the vibrations, at 0 K", "program": "dft", "known_error": "In our tests against measurements, in r²SCAN, electronic permittivities over 5, in transition metals' compounds, were typically 16% too high (12 crystals), and static ones under 20 in those compounds were 13% off (10, mostly measured at room temperature)."}, "notes": ["In our tests on crystals that have gaps under 1.5 eV and no Pb or Bi, the electronic permittivity was up to 40% off.", "The indices and the reflectance, at normal incidence, hold well below the gap and above the vibrations, and the polarisability is by Clausius and Mossotti's relation. A single permittivity is a mean over directions, and the single index and the reflectance follow from the mean electronic permittivity. The principal indices are listed lowest first, and the birefringence is their spread.", "Tensors have x along a and y in the plane of a and b, and a Born tensor is that of the atom at its site's listed position, with a row for each direction of the field. An element's sites are numbered in the structure's order.", "The listed frequencies are harmonic, at Γ and transverse, with each degenerate set given once. Stability away from Γ wasn't calculated.", "The remaining notes are on the crystal's structure and ground state.", "The gap in r²SCAN+rVV10 is typically 20 to 30% too narrow, by our tests."], "values": {"static_permittivity": 7.52, "electronic_permittivity": 6.56, "ionic_permittivity": 0.96, "refractive_index": 2.56, "principal_refractive_indices": [2.181, 2.491, 2.951], "birefringence": 0.771, "reflectance_below_the_gap": 0.192, "electronic_polarisability_Å3_per_formula_unit": 16.1, "static_permittivity_tensor": [[5.1, 0, 0.21], [0, 10.6, 0], [0.21, 0, 6.86]], "electronic_permittivity_tensor": [[4.78, 0, 0.19], [0, 8.71, 0], [0.19, 0, 6.18]], "born_charges_e": [{"site": "Pd", "mean": 0.83, "tensor": [[0.16, 0, 0.08], [0, 1.72, 0], [0.15, 0, 0.61]]}, {"site": "Si", "mean": 2.51, "tensor": [[1.78, 0, 0.04], [0, 3.19, 0], [0.07, 0, 2.55]]}, {"site": "S1", "mean": -1.58, "tensor": [[-0.52, 0, -0.11], [0, -2.94, 0], [-0.13, 0, -1.29]]}, {"site": "S2", "mean": -0.88, "tensor": [[-0.58, 0, 0.23], [0, -1.03, 0], [0.35, 0, -1.03]]}, {"site": "S3", "mean": -0.87, "tensor": [[-0.84, 0, -0.23], [0, -0.94, 0], [-0.44, 0, -0.84]]}], "infrared_active_frequencies_cm-1": [116, 136, 165, 172, 291, 294, 325, 357, 377, 449, 542, 570], "permittivity_that_each_adds": [0.01, 0.0, 0.01, 0.02, 0.03, 0.0, 0.01, 0.15, 0.01, 0.47, 0.17, 0.07], "other_optical_frequencies_cm-1": [52, 64, 65, 84, 128, 162, 172, 302, 309, 314, 349, 398, 451, 512, 569], "highest_polar_longitudinal_frequency_cm-1": 582}, "structure": {"cell": {"a": 14.015, "b": 3.403, "c": 9.081, "beta": 106.8}, "sites": [["Pd", "4i", 0.1103, 0, 0.4735], ["Si", "4i", 0.4153, 0, 0.196], ["S", "4i", 0.1262, 0, 0.9548], ["S", "4i", 0.3251, 0, 0.3495], ["S", "4i", 0.4264, 0, 0.71]], "relaxed_in": "r²SCAN+rVV10", "starting_structure": "a calculated one, made by putting other elements into a structure from the Materials Project or the Crystallography Open Database and relaxing it with the learned potential PET-OMat"}, "ground_state": {"method": "r²SCAN+rVV10", "program": "dft", "energy_above_hull_meV_per_atom": 16, "magnetic_order": "none"}, "notes_on_the_results": {"notes": ["Of the 0.96 that the ions add to the mean permittivity, 0.47 comes from the vibration at 449 cm⁻¹ (kinetic energy 52% Si and 48% S), 0.17 from that at 542 cm⁻¹ (66% Si and 34% S) and 0.15 from that at 357 cm⁻¹ (69% S and 29% Pd). The polar vibrations' mean frequency, weighted by what each adds and taken over inverse squares, is 434 cm⁻¹. That leaves out those under 291 cm⁻¹, which together add only 0.04.", "The lowest optical vibration's kinetic energy is 55% Pd and 45% S, and the highest one's 62% Si and 38% S.", "The structure's symmetry forbids piezoelectricity."]}, "run_times": {"this_property": ["r²SCAN+rVV10 finite-difference Γ-point phonons with their ground state (10 atoms, 81 k-points): 36 s on 16 vCPUs (AMD EPYC).", "r²SCAN DFPT permittivity and Born charges with their ground state (10 atoms, 81 k-points, further k-points of its own for the field's response): 18 s on 16 vCPUs (AMD EPYC).", "Together these used 14 vCPU-minutes."]}}